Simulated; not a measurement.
{"step": "RhO(EtCp)* → RhO* + (EtCp)*", "abbreviations": {"EtCp": "ethylcyclopentadienyl, C7H9"}, "face": "Rh(111)", "about": "Part of a network of reactions for the thermal atomic layer deposition of Rh on itself. The slab was cut from the crystal at rev-vdW-DF2's lattice (a = 3.811 Å), and is 6.6 Å thick, with its lowest 50% of atoms held. In rev-vdW-DF2's tests of this slab with Cl, CO and an adatom, a finer k-mesh than the energies' moved an energy of adsorption by up to 0.01 eV (0.6%), a wider cell (where the site was the same) by 0.04 eV (2.1%), and more held layers by 0.06 eV (3.0%), where the percentages are of those energies' mean size. The clean slab has no moment in rev-vdW-DF2, but r²SCAN+rVV10 has a magnetic state that is 3 meV an atom lower, which isn't used.", "method": "Plane-wave PAW DFT in our DFT code. rev-vdW-DF2 made the structures and vibrations, from starts that learned potentials proposed, and r²SCAN+rVV10, optB88-vdW and RPBE are single points on those structures. optB88-vdW is close kin to rev-vdW-DF2, so their agreement shows little, and RPBE has no dispersion, so it binds large fragments too weakly. A star marks what is adsorbed. Each fragment is alone in its cell on a clean face, where a film that grows is crowded and rough. Energies are electronic, with no zero-point energy unless they say so. The slab is Rh64, with its lowest 32 atoms held, in a cell of 1.01 nm² by 25 Å, with a dipole correction. Its k-mesh is 2×2 shifted for structures and 3×3 shifted for energies, which are extrapolated from a Gaussian smearing of 0.2 eV. Each energy had a search for lower electronic states. rev-vdW-DF2's also tested for a magnet, and the other methods have spin only where it found one. Wavenumbers are with the slab held still, so by the reduced mass the stretch of a bond to one of its atoms is too low, by up to about half where that atom is much the lighter. Reactants and products are each at their lowest found, and apart, from runs that aren't among those timed here. Atoms count as bonded within 1.22 times the sum of their covalent radii plus 0.1 Å, and hollows of different stacking aren't told apart.", "search": "The learned potential PET-MAD began 64 scans, and refined the lowest. Another learned potential climbed from 32 copies of the lowest tops. DFT tried 2 of the lowest paths, and a lower one may exist. Moves between sites and conformers are taken to be faster than the step. One calculator jumped between all these structures, which is the likely cause of any warning on its trajectory's energy.", "known_errors": ["Against 15 barriers of small molecules on Ru, Rh, Ir and NiAl, derived from measurements (three are those of functionals that match molecular beams, one of them RPBE), the mean absolute error was 0.41 eV (46% of the mean size) in rev-vdW-DF2, 0.50 (55%) in r²SCAN+rVV10, 0.35 (39%) in optB88-vdW and 0.16 (18%) in RPBE. On average rev-vdW-DF2 put the 7 from the gas 0.56 eV (77%) too low, the 5 splittings on the surface 0.29 eV (31%) too low and the 3 recombinations 0.28 eV (22%) too high. In rev-vdW-DF2, 29 differences between them of over 0.2 eV (0.87 on average) were 58% off, and 86% had the right sign. So rev-vdW-DF2 missed our pass mark (0.2 eV and 25%, with differences under 50% off and 85% right in sign). RPBE met it. Trends between faces are barely tested. No measured case had a halogen, a precursor or a large ligand, or was on Mo or a silicide.", "In all 26 whole reactions that were checked against tabulated enthalpies (of metal halides, carbonyls and RuO₄), all four methods put the way from the gaseous precursor to the film too far uphill, by a mean 1.6 to 1.9 eV a molecule (47% to 57% of the mean size). Their spread doesn't show this error, and how it's shared among the steps is unknown.", "A random 162 steps were searched again on PET-MAD alone, about three times as hard and from another seed. In rev-vdW-DF2 its top was over 0.1 eV lower (about 14% of a typical barrier) in 24, and that much higher in 11. Only 10 of the lower ones were converged saddles that lead to the products, and those were at most 0.5 eV lower.", "As a test of the program alone, VASP made r²SCAN+rVV10 single points on the same structures for 1099 steps of smaller fragments without spin. Its barriers differed from our DFT code's by a mean 0.004 eV (0.6% of their mean size), and by at most 0.03."], "outcome": "The top is a saddle that was converged on DFT's forces, with a negative curvature along its mode. DFT relaxations from its two sides gave the structures before and after it. Those could stop at 0.05 eV/Å, so either may be a shelf and no true minimum. It's the highest point of a path of several stages, not all of which DFT followed.", "top_above_the_reactants_eV": {"rev-vdW-DF2": 0.85, "r²SCAN+rVV10": 0.78, "optB88-vdW": 0.94, "RPBE": 1.63, "range": "0.85 eV, 81% of their mean size (0.16 eV without RPBE)"}, "reaction_energy_eV": {"rev-vdW-DF2": 0.19, "r²SCAN+rVV10": 0.11, "optB88-vdW": 0.28, "RPBE": 0.83, "range": "0.72 eV, 204% of their mean size (0.17 eV without RPBE)", "signs": "agree"}, "rates": {"about": "By transition-state theory, at kT/h over the highest in free energy of the top and the two sides, with no tunnelling, diffusion or count of equivalent paths. Where two fragments meet, a constant is per site, and is to be multiplied by both coverages. The adsorbate's atoms vibrate harmonically on a rigid slab, with imaginary modes and those under 50 cm⁻¹ raised to that, which understates the entropy of what is loosely bound.", "°C": [200, 300, 400], "forward": {"rev-vdW-DF2_zero_point_change_to_the_top_eV": -0.11, "rev-vdW-DF2_prefactor_over_the_top_at_300_°C_per_s": "7.8e+11", "log10_rate_constant_per_s": {"rev-vdW-DF2": [4.0, 5.4, 6.4], "r²SCAN+rVV10": [4.8, 6.1, 7.0], "optB88-vdW": [3.1, 4.6, 5.8], "RPBE": [-4.3, -1.4, 0.6], "range": [9.1, 7.5, 6.4], "range_without_RPBE": [1.7, 1.5, 1.2]}}, "backward": {"rev-vdW-DF2_zero_point_change_to_the_top_eV": -0.04, "rev-vdW-DF2_prefactor_over_the_top_at_300_°C_per_s": "3.4e+12", "log10_rate_constant_per_s": {"rev-vdW-DF2": [5.9, 7.0, 7.9], "r²SCAN+rVV10": [5.8, 7.0, 7.9], "optB88-vdW": [5.9, 7.1, 7.9], "RPBE": [4.4, 5.8, 6.8], "range": [1.5, 1.3, 1.1], "range_without_RPBE": [0.1, 0.1, 0.0]}}}, "in_rev-vdW-DF2": {"apart": {"RhO(EtCp)*": "Rh to 3 Rh; O to 2 Rh", "RhO*": "Rh to 3 Rh; O to 2 Rh", "(EtCp)*": "C to 1 Rh (×5)"}, "along_the_path": {"before": {"eV_against_the_top_on_the_structures_mesh": -0.49, "parting_Rh1–C16_Å": 2.12, "bonded": "Rh to 3 Rh; C to 1 Rh (×5); O to 2 Rh"}, "top": {"eV_against_the_top_on_the_structures_mesh": 0.0, "parting_Rh1–C16_Å": 2.92, "bonded": "Rh to 3 Rh; C to 1 Rh (×5); O to 3 Rh"}, "after": {"eV_against_the_top_on_the_structures_mesh": -0.46, "parting_Rh1–C16_Å": 3.44, "bonded": "Rh to 3 Rh; C to 1 Rh (×5); O to 2 Rh"}}, "at_the_top": {"bonds_to_the_slab_Å": {"Rh1–Rh(s)": [2.44, 2.56, 2.81], "C9–Rh(s)": [2.24], "C10–Rh(s)": [2.09], "C12–Rh(s)": [2.27], "C14–Rh(s)": [2.14], "C16–Rh(s)": [2.19], "O18–Rh(s)": [2.04, 2.07, 2.12]}, "own_bonds_Å": {"C2–C6": 1.52, "C6–C9": 1.51, "C9–C10": 1.49, "C10–C12": 1.47, "C12–C14": 1.44, "C9–C16": 1.44, "C14–C16": 1.48, "Rh1–O18": 2.03}, "bader_charge_e": -0.74, "bader_charges_e": {"Rh1": 0.22, "C2": 0.02, "C6": 0.05, "C9": -0.06, "C10": -0.09, "C12": -0.1, "C14": -0.08, "C16": -0.1, "O18": -0.8}, "work_function_eV": {"clean": 5.43, "with_it": 4.2}, "d_band_centre_of_the_bonded_atoms_when_clean_eV": -1.77, "largest_move_of_a_slab_atom_Å": 0.28, "wavenumbers_cm-1": "36i 68 93 105 110 129 141 152 222 229 251 306 311 333 368 375 431 558 587 615 731 747 758 768 804 852 879 934 954 966 1021 1027 1039 1110 1172 1223 1243 1277 1309 1320 1351 1368 1399 1409 1433 2770 2829 2859 2888 2967 3013 3026 3054 3078", "structure_Å": "Rh1 0.00 0.00 2.02; C2 -2.57 3.64 3.29; H3 -2.17 2.88 3.98; H4 -2.92 3.12 2.38; H5 -3.45 4.10 3.76; C6 -1.53 4.71 2.96; H7 -2.00 5.52 2.37; H8 -1.20 5.20 3.90; C9 -0.28 4.23 2.27; C10 0.87 5.16 2.09; H11 0.85 6.13 2.59; C12 2.09 4.35 2.11; H13 3.06 4.75 2.42; C14 1.74 2.96 2.22; H15 2.38 2.20 2.66; C16 0.26 2.89 2.31; H17 -0.27 2.07 2.82; O18 -1.79 -0.74 1.40; Rh(s) -1.86 0.88 0.11; Rh(s) -0.48 -1.56 0.06; Rh(s) 0.92 0.89 -0.05; Rh(s) -0.50 3.22 0.28; Rh(s) 0.83 5.56 0.03; Rh(s) 2.23 3.19 0.15; Rh(s) -3.25 -1.48 0.05"}}, "run_times": ["a search for a fragment's poses with the learned potential PET-MAD (82 atoms): 561 s on 16 vCPUs (AMD EPYC).", "a search for a step's saddles with the learned potential PET-MAD (82 atoms): 3,937 s on 16 vCPUs (AMD EPYC).", "rev-vdW-DF2 search for a saddle and its ends in our DFT code, with the learned potential PET-MAD choosing the steps (82 atoms): 1,032 s on 16 vCPUs (AMD EPYC).", "rev-vdW-DF2 relaxation of a slab in our DFT code (64 atoms): 27 s on 16 vCPUs (AMD EPYC).", "rev-vdW-DF2 single point on a slab in our DFT code, with a search for lower electronic states, 3 runs (64 to 82 atoms): 18 to 289 s each on 16 vCPUs (AMD EPYC).", "r²SCAN+rVV10 single point on a slab in our DFT code, with a search for lower electronic states, 2 runs (64 to 82 atoms): 101 to 142 s each on 16 vCPUs (AMD EPYC).", "optB88-vdW single point on a slab in our DFT code, with a search for lower electronic states, 2 runs (64 to 82 atoms): 40 to 45 s each on 16 vCPUs (AMD EPYC).", "RPBE single point on a slab in our DFT code, with a search for lower electronic states, 2 runs (64 to 82 atoms): 29 to 59 s each on 16 vCPUs (AMD EPYC).", "searches for saddles and their ends with a learned potential, and not DFT (82 atoms): 38 s on one shared H100.", "rev-vdW-DF2 force constants of an adsorbate by finite differences in our DFT code, 3 runs (82 atoms): 678 to 1,174 s each on 16 vCPUs (AMD EPYC, Intel Xeon)."]}